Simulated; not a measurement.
{"material": "amorphous Ti₀.₈La₀.₂O₁.₉ on monolayer MoS₂", "family": "amorphous insulators on monolayer channels", "design": {"channel": "MoS2", "host": "Ti", "guest": "La", "share": 0.2, "nitrogen": 0}, "what": "one periodic stack of amorphous Ti₀.₈La₀.₂O₁.₉ and monolayer MoS₂, with two interfaces", "formula": "La8Mo12Ti32H8O80S24", "method": "A stack is periodic, with one perfect trigonal prismatic sheet of 12 formula units between the two faces of a film of the insulator. The film was melted and quenched alone by the learned potential PET-MAD, with every mass set to 25 u, and four hydrogens on each face, which extra anions balance (two H₂O in an oxide). Restraints kept it within 21 Å, the anions apart, and each hydrogen on an anion near its face. That potential, with D3's dispersion, laid the sheet on the film and set the stack's height. Then r²SCAN+rVV10 relaxed its atoms for up to about eight steps at Γ, and r²SCAN at one other k-point lined up the sheet and the film's middle by the potentials at their atoms. The insulator's edges are medians over 6 cells of the glass alone, which PET-MAD quenched and r²SCAN relaxed. They are from PBE0 with 1/ε∞ of exact exchange, in one snapshot of PET-MAD's zero-point and 300 K vibrations. The sheet is cut from the 2H crystal, as r²SCAN+rVV10 relaxes that. Its edges are the free sheet's in HSE06, each moved as spin–orbit coupling moves r²SCAN's. The code is our DFT code, but for the crystal, the spin–orbit shifts and the glass's ε∞, which are VASP's.", "check_against_measurements": {"summary": "This method failed its check, against 20 barriers for holes by photoemission on MoS₂ and WS₂ of one or more layers. A change of insulator was 1.31 eV off (root mean square), where 0.5 was allowed and predicting no change gives 1.28. The values were 1.0 eV off, and the worst, one each of TiO₂ and ZnO, 2.5 eV. Three changes of channel on silica were 0.95 eV off, against 0.57. Six conduction edges by internal photoemission were from 0.4 eV too low to 1.4 eV too high. These figures are from before hydrogen was tethered to the anions in the melt. The channel's gap, which the barrier for electrons subtracts, is unchecked, as are the density, the permittivity and the bonds.", "properties": {}}, "caveats": ["The barriers rest on the dipoles of the film's faces, which the potential and the assumed amount of hydrogen set, and the standard errors leave that out. The potential feels no long-range field, and nothing keeps a film unpolarised. So a stack's barriers are for the film's middle, between faces whose own can differ by 2 eV. An insulator that is grown on a sheet may meet it quite differently, and its screening of the sheet's gap isn't included.", "A stack has a gap if r²SCAN gives it over 0.3 eV at its one k-point. The others are averaged in, and the mean is unsound if they are the majority.", "By our own rule, a cell is partly crystallised if its cations' strongest Bragg peak is over half a perfect crystal's. Glassy ones have 0.15 to 0.4 of it, and some lie between.", "The hybrid's gaps of these glasses can miss those of real films by about 2 eV either way. Silica's is 9.9 eV against a measured 8.9 (Afanas'ev and Stesmans, 2000).", "The quick quench leaves defects in some films, such as molecules of water, or silicon with under four anions."], "against_photoemission": "This very pair wasn't compared. In the check's TiO₂ on monolayer MoS₂, the barrier for holes is within 0.1 eV of one group's measured value. In the check's TiO₂ on multilayer MoS₂, the barrier for holes is 2.49 eV above one group's measured value. Those two groups' measurements conflict by about 2.5 eV, once the calculated change with thickness is allowed for. This design may miss by another amount.", "this_stack": {"electron_barrier_ev": 0.725, "hole_barrier_ev": 2.019, "r2scan_gap_at_one_k_point_ev": 1.973}, "mean_of_all_stacks": {"electron_barrier_ev": 1.113, "hole_barrier_ev": 1.63, "percent_with_a_gap": 100.0}, "partly_crystallised": false, "strongest_bragg_peak_of_the_cations": 0.258, "closest_pair_across_without_hydrogen": {"atoms": "S–O", "angstrom": 2.9}, "hydrogens_on_no_anion": 0, "oxygens_with_two_or_more_hydrogens": 1, "quench_ps": 15.6, "structure_from_learned_potential": {"lattice_angstrom": [[11.0, 0.0, 0.0], [-5.5, 9.526, 0.0], [0.0, 0.0, 26.227]], "sites_fractional": [["Mo", 0.1693, 0.6548, 0.0619], ["S", 0.8363, 0.3217, 0.0031], ["S", 0.8365, 0.3209, 0.1217], ["Mo", 0.3358, 0.9878, 0.0618], ["S", 0.0023, 0.6539, 0.0027], ["S", 0.0037, 0.6564, 0.1213], ["Mo", 0.1689, 0.155, 0.0617], ["S", 0.8358, 0.8218, 0.0025], ["S", 0.8375, 0.823, 0.1201], ["Mo", 0.336, 0.4896, 0.0615], ["S", 0.0026, 0.1556, 0.0024], ["S", 0.0029, 0.1552, 0.1211], ["Mo", 0.5031, 0.8221, 0.062], ["S", 0.1689, 0.4885, 0.0026], ["S", 0.1698, 0.489, 0.121], ["Mo", 0.5029, 0.3217, 0.0624], ["S", 0.1696, 0.9884, 0.0022], ["S", 0.1682, 0.9875, 0.1204], ["Mo", 0.6693, 0.655, 0.062], ["S", 0.3371, 0.3225, 0.0027], ["S", 0.3353, 0.3237, 0.1206], ["Mo", 0.8359, 0.989, 0.0617], ["S", 0.503, 0.656, 0.0027], ["S", 0.5026, 0.6556, 0.1211], ["Mo", 0.6701, 0.1544, 0.062], ["S", 0.336, 0.8212, 0.0027], ["S", 0.336, 0.8218, 0.1212], ["Mo", 0.8367, 0.4879, 0.0627], ["S", 0.5034, 0.1554, 0.0029], ["S", 0.5034, 0.1544, 0.121], ["Mo", 0.0029, 0.8213, 0.0613], ["S", 0.6702, 0.4868, 0.0038], ["S", 0.6693, 0.4888, 0.1218], ["Mo", 0.003, 0.3217, 0.0621], ["S", 0.6692, 0.9884, 0.0026], ["S", 0.6696, 0.9883, 0.1212], ["O", 0.3288, 0.1594, 0.2101], ["O", 0.9116, 0.7693, 0.8275], ["O", 0.8626, 0.507, 0.3045], ["O", 0.6585, 0.741, 0.818], ["O", 0.6199, 0.2563, 0.4407], ["O", 0.2312, 0.5937, 0.5807], ["O", 0.1582, 0.2754, 0.5898], ["O", 0.3515, 0.1853, 0.5738], ["O", 0.6515, 0.598, 0.9054], ["Ti", 0.3813, 0.6034, 0.6146], ["La", 0.6581, 0.9514, 0.3664], ["O", 0.044, 0.9634, 0.2475], ["Ti", 0.9519, 0.6367, 0.3522], ["O", 0.0681, 0.07, 0.4131], ["Ti", 0.6495, 0.1418, 0.4839], ["O", 0.3378, 0.8618, 0.546], ["O", 0.5748, 0.1464, 0.5501], ["O", 0.2109, 0.9666, 0.7354], ["Ti", 0.2702, 0.1547, 0.7426], ["La", 0.9607, 0.7945, 0.6881], ["O", 0.2627, 0.7595, 0.4532], ["Ti", 0.6121, 0.742, 0.4724], ["O", 0.411, 0.8548, 0.3546], ["O", 0.6512, 0.2119, 0.337], ["O", 0.3028, 0.2138, 0.6667], ["Ti", 0.6937, 0.7898, 0.7543], ["O", 0.8371, 0.2363, 0.5017], ["O", 0.4376, 0.4918, 0.5728], ["Ti", 0.2758, 0.8974, 0.3583], ["Ti", 0.3067, 0.308, 0.5489], ["O", 0.4251, 0.5212, 0.3383], ["O", 0.5223, 0.7201, 0.4073], ["Ti", 0.8852, 0.8727, 0.2883], ["O", 0.9832, 0.6513, 0.7468], ["O", 0.2306, 0.2432, 0.4876], ["La", 0.2776, 0.6096, 0.3847], ["La", 0.9716, 0.4533, 0.7021], ["O", 0.6385, 0.9709, 0.5895], ["Ti", 0.2217, 0.0472, 0.618], ["O", 0.0609, 0.0147, 0.6491], ["O", 0.0564, 0.6536, 0.6458], ["O", 0.589, 0.8882, 0.2709], ["O", 0.9163, 0.4698, 0.3943], ["Ti", 0.4727, 0.9805, 0.5921], ["O", 0.6151, 0.4358, 0.6475], ["O", 0.4451, 0.9959, 0.7963], ["La", 0.0298, 0.2501, 0.4524], ["O", 0.4081, 0.2472, 0.3115], ["O", 0.4694, 0.2604, 0.7377], ["O", 0.7075, 0.6458, 0.7231], ["O", 0.4577, 0.7048, 0.5109], ["O", 0.1639, 0.2076, 0.2976], ["Ti", 0.8388, 0.3462, 0.3393], ["O", 0.8529, 0.6679, 0.4058], ["Ti", 0.9259, 0.1065, 0.7159], ["O", 0.5881, 0.6898, 0.6309], ["Ti", 0.2704, 0.952, 0.803], ["Ti", 0.249, 0.1064, 0.4354], ["Ti", 0.2244, 0.0859, 0.267], ["Ti", 0.6388, 0.2981, 0.6061], ["O", 0.7525, 0.7737, 0.2383], ["O", 0.5857, 0.4694, 0.7975], ["Ti", 0.9437, 0.8654, 0.4156], ["O", 0.4282, 0.7937, 0.635], ["O", 0.2728, 0.1207, 0.8117], ["O", 0.6659, 0.4397, 0.5531], ["O", 0.9743, 0.8147, 0.4853], ["Ti", 0.0029, 0.2146, 0.3258], ["O", 0.6172, 0.9849, 0.456], ["O", 0.711, 0.7536, 0.3373], ["La", 0.76, 0.4919, 0.4636], ["O", 0.8091, 0.3367, 0.621], ["O", 0.9558, 0.3229, 0.2923], ["O", 0.1651, 0.7841, 0.8358], ["Ti", 0.6215, 0.8618, 0.6482], ["Ti", 0.192, 0.2942, 0.6624], ["O", 0.9237, 0.006, 0.5441], ["Ti", 0.2685, 0.6504, 0.5077], ["O", 0.8097, 0.0088, 0.6601], ["O", 0.8807, 0.93, 0.7476], ["La", 0.8819, 0.1677, 0.588], ["O", 0.0082, 0.269, 0.6672], ["O", 0.1965, 0.4933, 0.4698], ["O", 0.0387, 0.4868, 0.795], ["O", 0.9777, 0.8275, 0.3384], ["O", 0.1017, 0.8826, 0.571], ["Ti", 0.724, 0.6149, 0.8431], ["O", 0.3623, 0.2879, 0.4038], ["O", 0.5962, 0.8645, 0.7204], ["Ti", 0.1723, 0.8456, 0.4875], ["Ti", 0.998, 0.6361, 0.8139], ["O", 0.8358, 0.1768, 0.7476], ["O", 0.155, 0.3493, 0.3709], ["La", 0.5942, 0.114, 0.7328], ["O", 0.2684, 0.9638, 0.2968], ["O", 0.7926, 0.8781, 0.4372], ["O", 0.3789, 0.0756, 0.3925], ["O", 0.2881, 0.9299, 0.6332], ["O", 0.285, 0.0346, 0.4914], ["O", 0.0903, 0.6681, 0.5283], ["O", 0.8752, 0.0243, 0.3107], ["O", 0.7133, 0.7148, 0.5315], ["O", 0.8365, 0.7128, 0.6086], ["O", 0.2972, 0.4856, 0.6686], ["O", 0.1451, 0.8918, 0.4174], ["O", 0.8316, 0.5293, 0.8487], ["Ti", 0.9125, 0.8441, 0.5488], ["O", 0.1398, 0.6984, 0.3493], ["Ti", 0.1662, 0.747, 0.593], ["O", 0.7402, 0.3774, 0.7281], ["Ti", 0.3135, 0.3311, 0.3434], ["O", 0.8769, 0.1999, 0.3786], ["Ti", 0.6202, 0.437, 0.7213], ["Ti", 0.6568, 0.582, 0.5879], ["O", 0.6264, 0.4468, 0.3718], ["O", 0.6024, 0.579, 0.45], ["O", 0.5446, 0.1282, 0.6457], ["O", 0.1328, 0.2087, 0.733], ["Ti", 0.5989, 0.6055, 0.3748], ["Ti", 0.5247, 0.2536, 0.3679], ["H", 0.4268, 0.2239, 0.2165], ["H", 0.7846, 0.786, 0.2033], ["H", 0.6279, 0.8367, 0.2532], ["H", 0.4919, 0.8477, 0.2617], ["H", 0.9277, 0.8568, 0.813], ["H", 0.5284, 0.3781, 0.8127], ["H", 0.5996, 0.6447, 0.9137], ["H", 0.0206, 0.4094, 0.8168]]}, "structure_after_r2scan": {"lattice_angstrom": [[11.0, 0.0, 0.0], [-5.5, 9.526, 0.0], [0.0, 0.0, 26.227]], "sites_fractional": [["Mo", 0.1854, 0.6593, 0.0623], ["S", 0.8521, 0.3259, 0.003], ["S", 0.8523, 0.3255, 0.1223], ["Mo", 0.3517, 0.9925, 0.0622], ["S", 0.0183, 0.6577, 0.0025], ["S", 0.0193, 0.6602, 0.1219], ["Mo", 0.1854, 0.1591, 0.062], ["S", 0.8512, 0.8253, 0.0022], ["S", 0.8531, 0.8258, 0.1207], ["Mo", 0.3518, 0.4929, 0.0618], ["S", 0.0186, 0.1595, 0.0026], ["S", 0.0191, 0.1588, 0.1219], ["Mo", 0.5189, 0.8266, 0.0624], ["S", 0.1846, 0.4925, 0.0026], ["S", 0.1857, 0.4927, 0.1218], ["Mo", 0.5188, 0.326, 0.0626], ["S", 0.1859, 0.9928, 0.0021], ["S", 0.1836, 0.9909, 0.1209], ["Mo", 0.6852, 0.6584, 0.0621], ["S", 0.3527, 0.3262, 0.0025], ["S", 0.3513, 0.3273, 0.1211], ["Mo", 0.8521, 0.9928, 0.062], ["S", 0.5188, 0.6603, 0.0029], ["S", 0.5186, 0.6591, 0.1217], ["Mo", 0.6857, 0.1593, 0.0625], ["S", 0.3521, 0.826, 0.0028], ["S", 0.352, 0.8262, 0.122], ["Mo", 0.8523, 0.4922, 0.0629], ["S", 0.519, 0.1596, 0.0029], ["S", 0.5187, 0.1588, 0.1218], ["Mo", 0.0189, 0.8253, 0.0614], ["S", 0.6863, 0.4911, 0.0035], ["S", 0.6853, 0.4927, 0.1223], ["Mo", 0.0187, 0.3257, 0.0624], ["S", 0.6853, 0.993, 0.0027], ["S", 0.6859, 0.9926, 0.122], ["O", 0.3293, 0.1601, 0.2099], ["O", 0.9058, 0.7682, 0.8271], ["O", 0.8566, 0.5045, 0.3042], ["O", 0.6555, 0.7409, 0.818], ["O", 0.6124, 0.2475, 0.4405], ["O", 0.2258, 0.5942, 0.5801], ["O", 0.1529, 0.2687, 0.589], ["O", 0.3479, 0.1847, 0.5738], ["O", 0.6401, 0.5887, 0.9053], ["Ti", 0.3726, 0.6007, 0.6154], ["La", 0.6548, 0.9484, 0.3647], ["O", 0.0414, 0.9604, 0.2468], ["Ti", 0.9472, 0.6328, 0.3527], ["O", 0.0662, 0.069, 0.4119], ["Ti", 0.6441, 0.1354, 0.4841], ["O", 0.3325, 0.8627, 0.5467], ["O", 0.5722, 0.1462, 0.5501], ["O", 0.2104, 0.9684, 0.7359], ["Ti", 0.2675, 0.1559, 0.7434], ["La", 0.9586, 0.797, 0.6864], ["O", 0.2615, 0.7587, 0.4527], ["Ti", 0.6073, 0.7467, 0.4718], ["O", 0.407, 0.8531, 0.3537], ["O", 0.6479, 0.2083, 0.3371], ["O", 0.3042, 0.2188, 0.6669], ["Ti", 0.6911, 0.7894, 0.7543], ["O", 0.8309, 0.2345, 0.5015], ["O", 0.4307, 0.4915, 0.5731], ["Ti", 0.272, 0.8953, 0.3572], ["Ti", 0.3023, 0.3075, 0.5484], ["O", 0.4192, 0.5181, 0.3378], ["O", 0.5176, 0.7193, 0.4064], ["Ti", 0.8842, 0.8703, 0.2875], ["O", 0.979, 0.6533, 0.7458], ["O", 0.2279, 0.2433, 0.4868], ["La", 0.272, 0.6054, 0.3847], ["La", 0.9721, 0.4538, 0.7027], ["O", 0.6293, 0.9672, 0.5903], ["Ti", 0.215, 0.0521, 0.6184], ["O", 0.0595, 0.0305, 0.6538], ["O", 0.0546, 0.6544, 0.646], ["O", 0.5869, 0.8829, 0.2699], ["O", 0.9122, 0.4626, 0.3931], ["Ti", 0.4678, 0.9835, 0.5926], ["O", 0.611, 0.4369, 0.6471], ["O", 0.4419, 0.9963, 0.7969], ["La", 0.0229, 0.2463, 0.4527], ["O", 0.4072, 0.2467, 0.3111], ["O", 0.4677, 0.2594, 0.7378], ["O", 0.7051, 0.6466, 0.7225], ["O", 0.4502, 0.7019, 0.5099], ["O", 0.16, 0.2018, 0.2986], ["Ti", 0.8356, 0.3444, 0.3375], ["O", 0.8597, 0.6663, 0.409], ["Ti", 0.9226, 0.1035, 0.7148], ["O", 0.5783, 0.687, 0.6319], ["Ti", 0.2671, 0.9528, 0.8035], ["Ti", 0.2457, 0.1056, 0.4349], ["Ti", 0.2219, 0.0843, 0.266], ["Ti", 0.6358, 0.3009, 0.6063], ["O", 0.7498, 0.7714, 0.2378], ["O", 0.5785, 0.4697, 0.7967], ["Ti", 0.941, 0.8634, 0.4147], ["O", 0.4169, 0.791, 0.6364], ["O", 0.2698, 0.122, 0.8119], ["O", 0.6594, 0.4395, 0.5524], ["O", 0.9762, 0.8231, 0.4862], ["Ti", 0.9987, 0.2102, 0.3267], ["O", 0.6147, 0.9767, 0.4574], ["O", 0.7099, 0.7497, 0.3384], ["La", 0.749, 0.4825, 0.4635], ["O", 0.8058, 0.3386, 0.6206], ["O", 0.954, 0.3197, 0.2921], ["O", 0.1593, 0.7847, 0.8352], ["Ti", 0.6093, 0.8582, 0.6496], ["Ti", 0.1853, 0.289, 0.6624], ["O", 0.919, 0.0081, 0.5436], ["Ti", 0.2618, 0.6476, 0.5081], ["O", 0.8008, 0.0024, 0.6601], ["O", 0.8786, 0.9288, 0.7478], ["La", 0.8713, 0.1631, 0.5886], ["O", 0.0012, 0.2654, 0.6662], ["O", 0.1863, 0.4905, 0.4701], ["O", 0.0323, 0.4877, 0.7945], ["O", 0.9745, 0.824, 0.3387], ["O", 0.0857, 0.8809, 0.5782], ["Ti", 0.7168, 0.613, 0.8432], ["O", 0.3615, 0.2877, 0.4037], ["O", 0.5898, 0.8623, 0.7217], ["Ti", 0.1718, 0.8445, 0.4853], ["Ti", 0.9913, 0.6379, 0.8131], ["O", 0.8333, 0.1759, 0.7461], ["O", 0.1508, 0.3465, 0.3711], ["La", 0.5925, 0.1154, 0.7342], ["O", 0.2647, 0.9619, 0.2958], ["O", 0.7902, 0.8759, 0.436], ["O", 0.3727, 0.0739, 0.3912], ["O", 0.2836, 0.9349, 0.6331], ["O", 0.2799, 0.0334, 0.4917], ["O", 0.0873, 0.6749, 0.5279], ["O", 0.8719, 0.0204, 0.3098], ["O", 0.7058, 0.7161, 0.5314], ["O", 0.8266, 0.7118, 0.6085], ["O", 0.2846, 0.4826, 0.6685], ["O", 0.1426, 0.8904, 0.4166], ["O", 0.8243, 0.5276, 0.8472], ["Ti", 0.9037, 0.8435, 0.5478], ["O", 0.1351, 0.6952, 0.3498], ["Ti", 0.1623, 0.7526, 0.5936], ["O", 0.7386, 0.3804, 0.7273], ["Ti", 0.3097, 0.328, 0.3433], ["O", 0.8714, 0.1927, 0.3785], ["Ti", 0.6166, 0.4375, 0.7215], ["Ti", 0.6485, 0.5813, 0.588], ["O", 0.6244, 0.4455, 0.3728], ["O", 0.6019, 0.5832, 0.4493], ["O", 0.5415, 0.1306, 0.6459], ["O", 0.1305, 0.2111, 0.7336], ["Ti", 0.592, 0.6026, 0.3749], ["Ti", 0.5214, 0.2517, 0.3668], ["H", 0.4282, 0.2225, 0.216], ["H", 0.7851, 0.7839, 0.2032], ["H", 0.627, 0.8333, 0.2516], ["H", 0.4919, 0.8473, 0.2586], ["H", 0.9205, 0.8545, 0.8117], ["H", 0.5193, 0.379, 0.8122], ["H", 0.5911, 0.6374, 0.9153], ["H", 0.0144, 0.4121, 0.8174]]}, "definitions": "The barrier for holes is the channel's valence edge less the insulator's, and that for electrons is the insulator's conduction edge less the channel's. By our own rule, the glass's valence edge passes over one filled level for every 20 anions, which in oxides usually puts it 0.2 to 0.7 eV under the highest, and with nitrogen can put it further. Its conduction edge passes over up to as many empty levels that are spread over fewer than ten atoms.", "run_times": ["r²SCAN and HSE06 on the channel in our DFT code, 2 runs (3 to 12 atoms): 8 to 30 s each on 16 vCPUs (AMD EPYC, Intel Xeon).", "melt, quench and vibrations of the glass with PET-MAD, 6 runs (116 atoms): 938 to 2,749 s each on 4 vCPUs (AMD EPYC, Intel Xeon).", "r²SCAN relaxation of the glass in our DFT code, 6 runs (116 atoms): 180 to 1,814 s each on 16 vCPUs (AMD EPYC, Intel Xeon).", "levels of the glass in our DFT code, once with HSE06 and twice with dielectric-dependent PBE0, 6 runs (116 atoms): 400 to 1,444 s each on 16 vCPUs (AMD EPYC, Intel Xeon).", "melt and quench of the film with PET-MAD, 16 runs (128 atoms): 2,041 to 2,748 s each on 4 vCPUs (AMD EPYC).", "relaxation of the sheet on the film with PET-MAD and D3, 16 runs (164 atoms): 357 to 690 s each on 4 vCPUs (AMD EPYC).", "r²SCAN+rVV10 relaxation of the stack in our DFT code, 15 runs (164 atoms): 71 to 168 s each on 16 vCPUs (AMD EPYC, Intel Xeon).", "r²SCAN+rVV10 relaxation of the stack in our DFT code, with no result as it stopped with an error, 2 runs: 251 to 254 s each on 16 vCPUs (AMD EPYC)."]}